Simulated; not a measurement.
{"material": "amorphous La₅₉Al₂₂Ti₁₁Nb₈ oxide", "nominal_atomic_percent": {"Al": 8.35, "La": 22.39, "Nb": 3.04, "O": 62.05, "Ti": 4.17}, "how_its_cells_were_made": "The learned potential PET-MAD-S 1.6 cooled 6 melts of about 100 atoms (starting temperature 3500 to 3800 K) at 76 to 84 K/ps, with its pressure corrected to DFT's, to 45% of their starting temperature, and then to 300 K in a few ps. VASP, in r²SCAN+rVV10 without spin, then relaxed each glass's atoms and volume at 0 K. Springs kept the hot anions from pairing. So fast a quench leaves more disorder than a real glass has, and the composition may really crystallise or unmix.", "cell": "Number 6 of 6. One cell's values scatter about the glass's.", "atoms_in_the_cell": {"Al": 9, "La": 22, "Nb": 3, "O": 62, "Ti": 4}, "structure": {"method": "A learned potential's quench, last relaxed in r²SCAN+rVV10 by our DFT code.", "cubic_cell_side_angstrom": 11.388, "positions_angstrom": {"Al": [[5.64, 2.05, 10.55], [7.54, 0.37, 9.29], [6.23, 10.87, 7.02], [8.42, 9.03, 10.5], [3.49, 3.64, 8.38], [6.45, 7.14, 0.18], [4.21, 1.04, 8.13], [10.18, 0.62, 11.01], [4.12, 1.01, 1.64]], "La": [[9.67, 2.61, 7.91], [9.75, 6.59, 8.45], [1.45, 0.88, 6.61], [7.67, 4.82, 5.73], [8.66, 0.7, 4.95], [3.61, 4.67, 0.33], [0.57, 7.94, 0.27], [6.87, 10.78, 1.43], [6.11, 4.04, 2.48], [1.1, 2.07, 2.87], [0.06, 4.14, 11.04], [7.62, 4.48, 10.45], [3.78, 9.5, 5.63], [7.02, 8.49, 4.92], [3.86, 7.88, 2.07], [0.3, 8.21, 4.89], [5.77, 7.01, 8.27], [9.18, 6.25, 2.47], [1.78, 11.23, 10.61], [2.24, 6.48, 8.93], [4.75, 1.63, 4.73], [4.04, 5.7, 5.13]], "Nb": [[10.13, 10.15, 1.98], [0.36, 4.65, 5.78], [9.87, 10.41, 7.71]], "O": [[4.1, 5.21, 7.84], [9.46, 9.04, 9.07], [10.07, 5.07, 6.6], [3.43, 2.43, 7.07], [7.28, 2.06, 9.88], [2.26, 4.17, 9.58], [0.13, 1.73, 10.82], [1.48, 9.91, 6.16], [7.58, 7.51, 10.22], [6.57, 11.12, 5.22], [9.74, 4.33, 9.47], [3.13, 8.22, 7.48], [2.1, 6.66, 3.48], [7.57, 5.51, 8.17], [0.32, 7.88, 7.49], [2.41, 0.85, 1.31], [10.18, 2.04, 3.44], [1.62, 4.0, 1.61], [2.73, 0.18, 8.55], [0.32, 11.01, 2.78], [4.32, 10.96, 2.69], [7.97, 11.13, 7.59], [5.48, 3.91, 4.8], [4.39, 2.43, 9.38], [8.64, 10.29, 3.15], [8.35, 4.13, 3.3], [0.07, 6.37, 9.96], [2.49, 6.66, 0.22], [2.41, 0.76, 4.34], [9.28, 3.57, 0.81], [7.43, 10.48, 10.53], [7.29, 1.69, 2.77], [4.27, 2.46, 2.56], [10.81, 8.5, 2.68], [8.16, 2.56, 6.26], [6.02, 9.11, 7.01], [11.27, 5.91, 1.49], [2.25, 9.58, 1.16], [4.43, 5.6, 2.4], [2.29, 9.2, 3.78], [6.03, 8.51, 1.19], [5.73, 3.5, 0.14], [4.5, 0.13, 6.57], [9.68, 9.42, 6.14], [10.37, 0.65, 6.64], [6.02, 6.47, 6.01], [9.22, 0.62, 1.12], [7.31, 5.86, 1.06], [1.74, 8.88, 9.76], [4.81, 7.98, 4.22], [1.46, 3.97, 4.26], [9.4, 0.54, 9.41], [11.07, 5.75, 4.18], [1.62, 5.76, 6.46], [5.81, 0.32, 8.61], [8.44, 6.85, 4.52], [5.17, 0.78, 0.27], [0.26, 10.66, 8.4], [9.06, 8.91, 0.76], [11.02, 10.47, 0.13], [0.4, 3.03, 6.74], [5.2, 6.32, 10.61]], "Ti": [[8.89, 2.54, 2.29], [1.07, 5.37, 2.87], [1.47, 9.18, 7.93], [2.26, 10.6, 2.68]]}}, "density": {"method": "The volume that VASP's r²SCAN+rVV10 gave after the learned potential's quench.", "known_error": "It was 4% from the measured density (root mean square) in 45 oxide glasses and dense films.", "g_per_cm3": 5.35}, "thermal_conductivity": {"method": "Calculated by the harmonic theory of Allen and Feldman, in r²SCAN+rVV10 without spin, by our plane-wave PAW DFT code. That relaxed the cell's atoms again at its volume, to 0.003 eV/Å, and found its force constants by perturbation theory, at 500 eV and Γ. They were interpolated to 4×4×4 wavevectors, with the long-ranged forces of the Born charges. A mode's diffusivity sums its couplings to the others by the heat flux, and we gave that sum's delta function a Gaussian's standard deviation of 1 meV, which is four spacings of the lower half of the modes. The modes have Bose–Einstein statistics, and the structure is frozen at every temperature. Anharmonicity, the long free paths of sound waves, any electrons' heat and a film's interfaces are left out.", "known_error": "It usually reads low, and it failed its check on films. For about 55 bulk oxide glasses at room temperature, it gave a median 0.8 of the measured value, and 0.65 to 1.1 for eight in ten. About a quarter of those were measured as diffusivities, which we multiplied by our own heat capacities. For 19 oxide and nitride films the median was 0.8 too, but that range was 0.5 to 1.6, and it predicted the changes between one laboratory's films no better than assuming none. In–Zn and In–Ga–Zn oxides read 0.45 to 0.75, and no oxide of Hf or Zr could be checked. Other temperatures are nearly unchecked, and the cold values can be much lower still, as Si₃N₄'s was at 100 K.", "at_300_k_w_per_m_k": 0.76, "along_x_y_and_z_at_300_k_w_per_m_k": [0.763, 0.769, 0.746], "by_temperature_w_per_m_k": {"100 K": 0.394, "150 K": 0.535, "200 K": 0.637, "250 K": 0.709, "300 K": 0.76, "400 K": 0.822, "500 K": 0.856, "600 K": 0.877}}, "dielectric_response": {"method": "Perturbation theory in r²SCAN+rVV10 by our DFT code, on a shifted 2×2×2 mesh, with the ions' part from the harmonic modes at Γ. One soft mode can dominate that part in a cell.", "known_error": "These weren't themselves checked against measurements. In 356 oxide cells both constants were a median 2% above those of a method in VASP, whose static constant erred by about 25% against measured oxides. That one was 1.6 to 1.8 times too high for five of nine films with much La or Zr, and only 0.4 to 0.6 of the four highest measured constants, those of Nb₂O₅, SrTa₂O₆, LaLuO₃ and a bismuth borate.", "electronic_dielectric_constant": 4.02, "static_dielectric_constant": 24.5, "mean_born_charges_e": {"Al": 2.78, "La": 4.12, "Nb": 5.43, "O": -2.4, "Ti": 4.26}}, "run_times": ["r²SCAN+rVV10 relaxation, perturbation theory with a field and Allen–Feldman sums in our DFT code (100 atoms): 643 s on 16 vCPUs (AMD EPYC)."]}